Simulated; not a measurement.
{"series": "Ions by the loss of X from Si(dmp)X3, in the gas", "what_changes": "the ligand X", "about": "These values are gathered from the members' own records, and the series may have further members that aren't given here. A pair of members is compared in the methods that have both. The methods disagree on it if two put it in opposite orders, each by more than any stated margin, and it's otherwise too close to tell if one is within that margin. Signs are counted likewise. A percentage is null where the mean size is within the margin. Agreement between methods doesn't show that they're right.", "quantities": [{"quantity": "the threshold at 0 K of dissociative attachment, with the electron on what is lost, in eV", "methods_and_checks": ["A threshold is the least energy that an electron has to bring for the parts at rest, with no barrier or resonance calculated, and a negative one means that the step gives out energy. Single points in PySCF, in a triple-zeta basis with diffuse functions (quadruple zeta for CCSD(T)), on ωB97X-D3(BJ) structures, with a shared spin–orbit shift and, unless the value is vertical, zero-point energy. A member may never have been made. Each ion has the lowest form that any start reached. Other isomers weren't searched for, and may lie lower. Thresholds of attachment aren't checked against measurements."], "members": [{"member": "e⁻ + SiH3(dmp) → SiH2(dmp) + H⁻ (X = H)", "ωB97M-V": 3.12, "PBE0-D3(BJ)": 3.03, "r²SCAN-D4": 2.93, "B2GP-PLYP-D3(BJ)": 3.24, "CCSD(T)": 3.13}, {"member": "e⁻ + SiMe3(dmp) → SiMe2(dmp) + CH3⁻ (X = Me)", "ωB97M-V": 3.93, "PBE0-D3(BJ)": 3.81, "r²SCAN-D4": 3.7, "B2GP-PLYP-D3(BJ)": 3.86}, {"member": "e⁻ + SiF3(dmp) → SiF2(dmp) + F⁻ (X = F)", "ωB97M-V": 3.58, "PBE0-D3(BJ)": 3.35, "r²SCAN-D4": 3.39, "B2GP-PLYP-D3(BJ)": 3.45}, {"member": "e⁻ + SiCl3(dmp) → SiCl2(dmp) + Cl⁻ (X = Cl)", "ωB97M-V": 1.02, "PBE0-D3(BJ)": 0.85, "r²SCAN-D4": 0.78, "B2GP-PLYP-D3(BJ)": 0.94}, {"member": "e⁻ + Si(OMe)3(dmp) → Si(OMe)2(dmp) + OCH3⁻ (X = OMe, methoxo)", "ωB97M-V": 3.69, "PBE0-D3(BJ)": 3.4, "r²SCAN-D4": 3.34, "B2GP-PLYP-D3(BJ)": 3.6}], "agreement": {"margin": 0.05, "all methods": {"on_each_member's_sign": {"agree": 5, "disagree": 0}, "on_each_pair's_order": {"agree": 9, "disagree": 0, "too_close_to_tell": 1}}, "PBE0-D3(BJ) against ωB97M-V": {"on_each_member's_sign": {"agree": 5, "disagree": 0}, "on_each_pair's_order": {"agree": 9, "disagree": 0, "too_close_to_tell": 1}, "mean_difference": -0.18, "mean_absolute_difference_as_percent_of_the_mean_size": 5.9, "mean_absolute_difference_in_changes_between_members_as_percent_of_their_mean_size": 8.0}, "r²SCAN-D4 against ωB97M-V": {"on_each_member's_sign": {"agree": 5, "disagree": 0}, "on_each_pair's_order": {"agree": 9, "disagree": 0, "too_close_to_tell": 1}, "mean_difference": -0.24, "mean_absolute_difference_as_percent_of_the_mean_size": 7.8, "mean_absolute_difference_in_changes_between_members_as_percent_of_their_mean_size": 5.8}, "B2GP-PLYP-D3(BJ) against ωB97M-V": {"on_each_member's_sign": {"agree": 5, "disagree": 0}, "on_each_pair's_order": {"agree": 10, "disagree": 0}, "mean_difference": -0.05, "mean_absolute_difference_as_percent_of_the_mean_size": 3.2, "mean_absolute_difference_in_changes_between_members_as_percent_of_their_mean_size": 8.1}}}, {"quantity": "the threshold at 0 K of dissociative ionisation, in eV", "methods_and_checks": ["A threshold is the least energy that an electron has to bring for the parts at rest, with no barrier or resonance calculated, and a negative one means that the step gives out energy. Single points in PySCF, in a triple-zeta basis with diffuse functions (quadruple zeta for CCSD(T)), on ωB97X-D3(BJ) structures, with a shared spin–orbit shift and, unless the value is vertical, zero-point energy. A member may never have been made. Each ion has the lowest form that any start reached. Other isomers weren't searched for, and may lie lower. The check that follows covers only the members that are marked as within it. On 16 measured thresholds of dissociative ionisation (of halomethanes, three hydrides and three carbonyls), ωB97M-V is off by a mean of 0.25 eV (2.1%), which passes the limit of 3% that was set beforehand, as do its trends."], "members": [{"member": "e⁻ + SiH3(dmp) → SiH2(dmp)⁺ (rearranged) + H + 2 e⁻ (X = H)", "note": "SiH2(dmp)⁺ has 1 new Si–N contact at a bonding distance (1.88 Å). So this value isn't comparable with an intact ion's.", "ωB97M-V": 7.96, "PBE0-D3(BJ)": 7.89, "r²SCAN-D4": 7.97, "B2GP-PLYP-D3(BJ)": 7.85, "CCSD(T)": 7.97}, {"member": "e⁻ + SiMe3(dmp) → SiMe2(dmp)⁺ (rearranged) + CH3 + 2 e⁻ (X = Me)", "note": "SiMe2(dmp)⁺ has 1 new Si–N contact at a bonding distance (1.90 Å). So this value isn't comparable with an intact ion's.", "ωB97M-V": 7.48, "PBE0-D3(BJ)": 7.44, "r²SCAN-D4": 7.35, "B2GP-PLYP-D3(BJ)": 7.38}, {"member": "e⁻ + SiF3(dmp) → SiF2(dmp)⁺ + F + 2 e⁻ (X = F)", "ωB97M-V": 11.24, "PBE0-D3(BJ)": 11.09, "r²SCAN-D4": 11.28, "B2GP-PLYP-D3(BJ)": 11.17}, {"member": "e⁻ + SiCl3(dmp) → SiCl2(dmp)⁺ + Cl + 2 e⁻ (X = Cl)", "ωB97M-V": 9.05, "PBE0-D3(BJ)": 9.02, "r²SCAN-D4": 9.09, "B2GP-PLYP-D3(BJ)": 8.94}, {"member": "e⁻ + Si(OMe)3(dmp) → Si(OMe)2(dmp)⁺ + OCH3 + 2 e⁻ (X = OMe, methoxo)", "ωB97M-V": 8.65, "PBE0-D3(BJ)": 8.48, "r²SCAN-D4": 8.53, "B2GP-PLYP-D3(BJ)": 8.63}], "agreement": {"margin": 0.05, "all methods": {"on_each_member's_sign": {"agree": 5, "disagree": 0}, "on_each_pair's_order": {"agree": 10, "disagree": 0}}, "PBE0-D3(BJ) against ωB97M-V": {"on_each_member's_sign": {"agree": 5, "disagree": 0}, "on_each_pair's_order": {"agree": 10, "disagree": 0}, "mean_difference": -0.092, "mean_absolute_difference_as_percent_of_the_mean_size": 1.0, "mean_absolute_difference_in_changes_between_members_as_percent_of_their_mean_size": 4.5}, "r²SCAN-D4 against ωB97M-V": {"on_each_member's_sign": {"agree": 5, "disagree": 0}, "on_each_pair's_order": {"agree": 10, "disagree": 0}, "mean_difference": -0.032, "mean_absolute_difference_as_percent_of_the_mean_size": 0.8, "mean_absolute_difference_in_changes_between_members_as_percent_of_their_mean_size": 5.8}, "B2GP-PLYP-D3(BJ) against ωB97M-V": {"on_each_member's_sign": {"agree": 5, "disagree": 0}, "on_each_pair's_order": {"agree": 10, "disagree": 0}, "mean_difference": -0.082, "mean_absolute_difference_as_percent_of_the_mean_size": 0.9, "mean_absolute_difference_in_changes_between_members_as_percent_of_their_mean_size": 2.6}}}, {"quantity": "the threshold at 0 K of dissociative attachment, with the electron on what remains, in eV", "methods_and_checks": ["A threshold is the least energy that an electron has to bring for the parts at rest, with no barrier or resonance calculated, and a negative one means that the step gives out energy. Single points in PySCF, in a triple-zeta basis with diffuse functions (quadruple zeta for CCSD(T)), on ωB97X-D3(BJ) structures, with a shared spin–orbit shift and, unless the value is vertical, zero-point energy. A member may never have been made. Each ion has the lowest form that any start reached. Other isomers weren't searched for, and may lie lower. Thresholds of attachment aren't checked against measurements."], "members": [{"member": "e⁻ + SiH3(dmp) → SiH2(dmp)⁻ + H (X = H)", "ωB97M-V": 2.67, "PBE0-D3(BJ)": 2.6, "r²SCAN-D4": 2.61, "B2GP-PLYP-D3(BJ)": 2.72, "CCSD(T)": 2.66}, {"member": "e⁻ + SiMe3(dmp) → SiMe2(dmp)⁻ + CH3 (X = Me)", "ωB97M-V": 3.01, "PBE0-D3(BJ)": 2.97, "r²SCAN-D4": 2.82, "B2GP-PLYP-D3(BJ)": 2.98}, {"member": "e⁻ + SiF3(dmp) → SiF2(dmp)⁻ (rearranged) + F (X = F)", "note": "SiF2(dmp)⁻ has 1 stretched or broken Si–N bond (4.76 Å). So this value isn't comparable with an intact ion's.", "ωB97M-V": 5.5, "PBE0-D3(BJ)": 5.42, "r²SCAN-D4": 5.6, "B2GP-PLYP-D3(BJ)": 5.58}, {"member": "e⁻ + SiCl3(dmp) → SiCl2(dmp)⁻ (as loosely held pieces) + Cl (X = Cl)", "note": "SiCl2(dmp)⁻ has 1 stretched or broken Si–Cl bond (5.75 Å). Without the long bond, its pieces are C5H12ClNSi (Hirshfeld charge -0.25) and Cl (Hirshfeld charge -0.74). So this value isn't comparable with an intact ion's.", "ωB97M-V": 2.58, "PBE0-D3(BJ)": 2.64, "r²SCAN-D4": 2.72, "B2GP-PLYP-D3(BJ)": 2.58}, {"member": "e⁻ + Si(OMe)3(dmp) → Si(OMe)2(dmp)⁻ (rearranged) + OCH3 (X = OMe, methoxo)", "note": "Si(OMe)2(dmp)⁻ has 1 stretched or broken Si–N bond (4.69 Å). So this value isn't comparable with an intact ion's.", "ωB97M-V": 3.98, "PBE0-D3(BJ)": 3.84, "r²SCAN-D4": 3.84, "B2GP-PLYP-D3(BJ)": 4.13}], "agreement": {"margin": 0.05, "all methods": {"on_each_member's_sign": {"agree": 5, "disagree": 0}, "on_each_pair's_order": {"agree": 9, "disagree": 1}}, "PBE0-D3(BJ) against ωB97M-V": {"on_each_member's_sign": {"agree": 5, "disagree": 0}, "on_each_pair's_order": {"agree": 9, "disagree": 0, "too_close_to_tell": 1}, "mean_difference": -0.054, "mean_absolute_difference_as_percent_of_the_mean_size": 2.2, "mean_absolute_difference_in_changes_between_members_as_percent_of_their_mean_size": 6.2}, "r²SCAN-D4 against ωB97M-V": {"on_each_member's_sign": {"agree": 5, "disagree": 0}, "on_each_pair's_order": {"agree": 9, "disagree": 1}, "mean_difference": -0.03, "mean_absolute_difference_as_percent_of_the_mean_size": 3.6, "mean_absolute_difference_in_changes_between_members_as_percent_of_their_mean_size": 12.6}, "B2GP-PLYP-D3(BJ) against ωB97M-V": {"on_each_member's_sign": {"agree": 5, "disagree": 0}, "on_each_pair's_order": {"agree": 10, "disagree": 0}, "mean_difference": 0.05, "mean_absolute_difference_as_percent_of_the_mean_size": 1.7, "mean_absolute_difference_in_changes_between_members_as_percent_of_their_mean_size": 6.2}}}]}